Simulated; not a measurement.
{"formula": "CsSb2F7", "space_group": "C2/c", "property": "band gap under pressure", "method": {"name": "r²SCAN, from cells of slightly less and more volume with the shape and atoms relaxed, at 0 K", "program": "dft", "known_error": "In our tests of r²SCAN on nine mostly stiff crystals without moments, the gap's dE/d ln V was on average 1.0 eV from the measured one and its dE/dP 7 meV per GPa, though a soft crystal's error per GPa can be many times that."}, "notes": ["The slopes leave out spin–orbit coupling, which can change them.", "The remaining notes are on the crystal's structure and ground state.", "The gap of a halide in r²SCAN is typically 25 to 35% too narrow, by our tests."], "caution": "Some of these results are doubtful; see the notes after them.", "values": {"gap_slope_with_pressure_meV_per_GPa": 4.1, "gap_slope_with_log_volume_eV": -0.05, "least_direct_gap_slope_with_log_volume_eV": 0.65, "hydrostatic_bulk_modulus_GPa": 11.8}, "structure": {"cell": {"a": 19.683, "b": 5.411, "c": 7.11, "beta": 83.63}, "sites": [["Cs", "4e", 0, 0.7829, 0.25], ["Sb", "8f", 0.1656, 0.256, 0.2357], ["F", "4c", 0.25, 0.25, 0], ["F", "8f", 0.07, 0.3117, 0.3514], ["F", "8f", 0.1182, 0.1253, 1.0313], ["F", "8f", 0.1606, 0.4064, 0.6473]], "relaxed_in": "r²SCAN", "starting_structure": "a calculated one from the Materials Project"}, "ground_state": {"method": "r²SCAN", "program": "dft", "energy_above_hull_meV_per_atom": 20, "band_gap_eV": 4.91, "band_gap_with_spin_orbit_eV": 4.85, "magnetic_order": "none"}, "notes_on_the_results": {"notes": ["With 2% less and more volume (steps of 0.02 in ln V), and the shape and atoms relaxed, the pressure changes by +0.25 and −0.22 GPa, which is a bulk modulus of 11.8 GPa. Each 1% of volume changes a by 0.04%, b by 0.95% and c by 0.02%, and the angles too.", "The r²SCAN gap changes by +2 meV when squeezed and by 0 meV when stretched, so dE/d ln V is −0.05 eV and dE/dP is 4.1 meV per GPa. The two sides differ, so that slope is rough.", "The least direct gap changes by −13 meV when squeezed and by +13 meV when stretched, so its dE/d ln V is 0.65 eV and its dE/dP is −55.1 meV per GPa.", "A slope of under 1 eV in the volume is within the method's error, so even its sign is unsure.", "The remaining notes are on the crystal's structure and ground state.", "The crystal's relaxation moved far from the starting structure.", "The crystal lies 20 meV per atom above another structure of this formula, a measured one (COD 4343796) in space group C2/c too but with its atoms arranged differently."]}, "run_times": {"this_property": ["r²SCAN relaxation in a fixed cell, 9 runs (20 atoms, 120 k-points): from 11 s (1 step) to 34 s (7 steps) on 16 vCPUs (AMD EPYC), summing to 3.7 min.", "r²SCAN single point with band energies, 3 runs (20 atoms, 30 k-points): from 7 s to 8 s (both of those: bands at 22 k-points) on 16 vCPUs (AMD EPYC), summing to 23 s.", "Together these used 66 vCPU-minutes."]}}